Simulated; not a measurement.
{"material": "amorphous SiO₂/largely crystalline HfO₂ with an oxide layer of 75% Yb and 25% Mg", "family": "dipole layers between amorphous silica and largely crystalline hafnia", "design": {"dopant": "Mg", "codopant": "Yb", "share": 75}, "added_cations_1e14_per_cm2": {"Mg": 1.81, "Yb": 5.44}, "method": "Learned potentials made this structure. NEP89 quenched the two films, and PET-MAD relaxed them, and then, with every mass set to 25 u, melted the middle of the stack at 5000 K, held it at 3200 K for 4.5 ps, cooled it to 1400 K in 9 ps and then to 100 K, and relaxed it. r²SCAN in VASP at 420 eV (PAW, Γ point, dipole correction) then relaxed it for up to 12 steps, towards 0.12 eV/Å. Atoms tagged 0 stayed where the potentials put them, and those tagged 2 moved as one body. A threshold shift is the vacuum step of a blank, which is the same stack with a layer of HfO₂, less this stack's. The learned potential is poor for open 4f shells, so it melted Lu in place of Yb, and only the DFT relaxation tells the two apart. There Yb is trivalent, with its 4f electrons held in the core, so their levels are left out of the gap. Our DFT code has no PAW file of Eu, Gd or Yb with 4f in the core, so VASP calculated these cells. The undoped ones are our DFT code's.", "check_against_measurements": "This method missed its check: for six elements, differences between mean shifts were 0.32 V off, where 0.25 was allowed and predicting no change gives 0.44. That supports a large change's direction, and not its size. The other quantities are unchecked. No measured shift was compared for Yb.", "limits": "There is no silicon channel, gate metal or fixed charge, and the layer was put at the interface by hand. The potentials have no explicit long-range electrostatics. PET-MAD's energies favour large dipoles more than r²SCAN's do, so it probably exaggerates differences between layers. The slab's free faces can set its gap. The melt's height is fixed by an assumed volume for each oxide, which the added thickness mostly repeats.", "note": "This is one small glass. Its step scatters from glass to glass by 0.6 to 1.2 V, depending on the layer, so only the mean of many is a prediction. A state's shares are of its weight inside VASP's PAW spheres, and another division would give other shares.", "zero_of_the_shifts": "The blank only adds HfO₂ to HfO₂, which should shift nothing, yet its vacuum step lies 0.26 ± 0.05 V from that of the stack with no layer, for an unknown cause. So the zero of these shifts is unsure by about that much, and those from the blank were mostly more negative than the measured ones.", "threshold_shift_of_all_cells_V": {"mean": -0.277, "standard_error": 0.067, "cells": 126, "mean_from_the_stack_with_no_layer": -0.003}, "r2SCAN": {"vacuum_step_hafnia_less_silica_eV": -1.373, "slab_gap_eV": 4.044, "highest_filled_state_shares": {"O": 0.9, "Si": 0.0, "Hf": 0.05, "Yb": 0.05, "Mg": 0.0}, "lowest_empty_state_shares": {"O": 0.14, "Si": 0.0, "Hf": 0.84, "Yb": 0.02, "Mg": 0.0}, "threshold_shift_V": -0.452, "largest_force_left_eV_per_angstrom": 0.162, "dopants": {"Mg": {"effective_coordination_number": 3.81, "oxygen_bond_angstrom": 2.004, "share_of_its_oxygens_on_Si": 0.5, "share_of_its_oxygens_on_Hf": 0.62}, "Yb": {"effective_coordination_number": 4.73, "oxygen_bond_angstrom": 2.18, "share_of_its_oxygens_on_Si": 0.56, "share_of_its_oxygens_on_Hf": 0.52}}, "Si_O_Si_bridges": 39, "oxygens_on_one_Si": 18, "O_O_bonds": 0}, "structure_from_the_learned_potentials": {"cell_angstrom": [10.5, 10.5, 29.0], "elements": "O Si O O O O O O Si Si O O O Si O O O Si O O Si O O O Si Si O Si Si Si Si O O O O O O Si Si O Si O Si O O O O O Si Si O O O Si O O O Si O O Si O Si O O Si Si O O O O O Hf O O O Hf O O O O O O O O O Hf O Hf O O O O O O O Hf O O O O O Hf O Hf O O O Hf O Hf Hf Hf O O O Hf O Hf Hf O O O Hf Hf O Hf O Hf O O Hf O O O Hf O Hf Hf Hf O Hf O O Yb O O O O Yb O Yb Mg Mg O O O O Yb Yb O O Yb", "tags": "1100001100011111010100011011000110001000100101011100010010010101011010002121112222112222121221221112211112122222121211112112212221221111121221111111111111111111111", "positions_angstrom": [[6.622, 6.182, 19.758], [0.715, 1.247, 9.419], [7.84, 9.416, 5.815], [8.157, 5.403, 7.605], [1.144, 0.239, 6.062], [3.814, 4.537, 5.803], [7.217, 8.636, 10.147], [6.68, 0.845, 9.896], [5.002, 1.686, 6.338], [2.759, 5.348, 6.765], [5.724, 2.92, 5.592], [7.513, 10.5, 17.307], [5.82, 9.858, 12.713], [6.138, 0.584, 16.608], [1.356, 7.123, 11.945], [4.777, 9.59, 10.341], [7.448, 3.324, 9.113], [0.699, 3.05, 11.913], [1.737, 1.59, 8.184], [4.24, 7.75, 12.271], [8.158, 5.497, 5.977], [0.932, 2.723, 5.864], [3.029, 6.828, 6.184], [9.136, 5.194, 9.878], [0.104, 8.073, 11.817], [9.995, 9.21, 8.868], [9.988, 8.388, 10.283], [6.251, 0.539, 13.752], [6.322, 9.556, 6.381], [4.019, 7.942, 6.799], [8.679, 4.283, 8.655], [5.468, 5.723, 10.095], [10.003, 3.524, 12.896], [1.177, 5.092, 6.664], [6.14, 9.698, 7.999], [0.122, 8.522, 5.819], [1.489, 1.626, 12.598], [4.744, 5.787, 8.661], [5.435, 4.437, 6.046], [9.903, 0.354, 8.917], [3.606, 4.966, 15.57], [5.652, 0.36, 5.721], [0.051, 3.935, 6.442], [7.137, 5.213, 11.964], [9.838, 3.474, 7.837], [5.477, 3.118, 10.56], [8.956, 8.503, 7.855], [1.59, 0.25, 10.367], [1.68, 0.091, 11.967], [6.232, 2.274, 9.296], [4.578, 7.365, 8.236], [5.369, 8.294, 5.968], [9.338, 4.465, 5.488], [4.516, 9.278, 11.922], [8.583, 6.984, 5.577], [2.973, 9.179, 6.709], [0.28, 2.474, 10.414], [1.333, 9.26, 6.666], [5.412, 1.902, 7.883], [3.195, 10.207, 12.37], [9.041, 8.372, 6.233], [6.391, 7.765, 17.394], [1.845, 1.586, 6.564], [9.283, 7.278, 12.392], [5.596, 4.886, 7.608], [5.764, 4.614, 11.305], [6.238, 9.77, 9.619], [3.397, 1.702, 6.155], [0.528, 9.55, 12.452], [3.217, 5.222, 8.348], [0.969, 8.95, 8.222], [6.674, 5.241, 5.348], [6.432, 7.652, 23.226], [6.155, 10.15, 15.254], [10.388, 5.914, 23.599], [3.981, 7.704, 17.942], [5.467, 7.771, 19.363], [9.538, 5.918, 19.996], [2.33, 9.41, 23.647], [5.135, 9.401, 23.596], [2.649, 4.155, 21.823], [10.429, 4.166, 21.636], [9.0, 9.378, 20.044], [2.836, 3.946, 14.541], [2.331, 5.904, 23.641], [7.904, 0.656, 21.835], [6.43, 0.653, 23.223], [7.576, 9.406, 23.652], [9.854, 4.054, 19.285], [10.435, 0.657, 21.639], [5.216, 5.049, 15.808], [10.381, 2.417, 23.59], [2.654, 0.655, 21.831], [3.902, 5.824, 20.033], [5.185, 7.647, 21.638], [7.907, 7.66, 21.842], [0.718, 0.996, 19.589], [5.092, 1.663, 13.723], [9.786, 9.207, 15.657], [5.178, 4.152, 21.63], [2.324, 2.409, 23.641], [7.896, 4.063, 18.393], [4.913, 0.716, 19.506], [9.246, 7.726, 17.622], [7.862, 8.524, 16.303], [10.437, 7.671, 21.647], [7.789, 7.1, 15.002], [7.901, 4.161, 21.83], [3.769, 5.904, 22.113], [7.572, 2.406, 23.641], [9.019, 5.91, 22.126], [1.181, 4.158, 23.219], [0.354, 7.601, 16.311], [5.184, 0.648, 21.635], [5.204, 4.067, 18.201], [5.134, 5.897, 23.592], [2.497, 9.006, 18.32], [6.412, 2.14, 16.313], [10.189, 7.808, 19.506], [0.827, 4.136, 15.82], [5.13, 2.405, 23.588], [1.084, 9.355, 19.749], [7.744, 1.076, 13.718], [1.187, 7.66, 23.229], [1.181, 0.659, 23.224], [3.865, 9.429, 19.926], [3.77, 9.405, 22.118], [7.577, 5.903, 23.65], [9.014, 2.41, 22.116], [1.158, 3.0, 19.377], [10.386, 9.418, 23.61], [3.765, 2.406, 22.112], [6.576, 1.893, 19.534], [1.195, 7.321, 18.188], [6.402, 9.664, 19.583], [6.798, 3.984, 16.642], [3.841, 2.366, 20.008], [6.427, 4.154, 23.218], [8.012, 0.477, 19.252], [9.023, 9.41, 22.13], [2.655, 7.658, 21.834], [6.294, 4.284, 19.763], [9.876, 0.664, 18.167], [1.766, 9.046, 16.365], [3.102, 4.171, 19.037], [0.165, 2.29, 15.464], [8.177, 4.07, 15.176], [3.354, 6.482, 15.007], [10.5, 4.532, 17.495], [3.582, 2.781, 12.873], [9.213, 2.2, 20.028], [2.993, 6.189, 12.763], [4.86, 7.187, 16.281], [8.956, 2.444, 14.212], [4.572, 4.641, 12.395], [1.97, 4.034, 11.915], [0.204, 5.925, 15.058], [2.014, 0.562, 18.072], [8.676, 5.655, 13.776], [0.505, 0.38, 16.394], [2.654, 4.6, 16.874], [4.824, 0.396, 17.508], [8.075, 6.817, 10.653]]}, "structure_after_r2SCAN": {"cell_angstrom": [10.5, 10.5, 29.0], "elements": "O Si O O O O O O Si Si O O O Si O O O Si O O Si O O O Si Si O Si Si Si Si O O O O O O Si Si O Si O Si O O O O O Si Si O O O Si O O O Si O O Si O Si O O Si Si O O O O O Hf O O O Hf O O O O O O O O O Hf O Hf O O O O O O O Hf O O O O O Hf O Hf O O O Hf O Hf Hf Hf O O O Hf O Hf Hf O O O Hf Hf O Hf O Hf O O Hf O O O Hf O Hf Hf Hf O Hf O O Yb O O O O Yb O Yb Mg Mg O O O O Yb Yb O O Yb", "tags": "1100001100011111010100011011000110001000100101011100010010010101011010002121112222112222121221221112211112122222121211112112212221221111121221111111111111111111111", "positions_angstrom": [[6.288, 5.531, 19.404], [0.719, 1.208, 9.397], [7.84, 9.416, 5.815], [8.157, 5.403, 7.605], [1.144, 0.239, 6.062], [3.814, 4.537, 5.803], [7.127, 8.6, 10.135], [6.641, 0.812, 9.916], [5.002, 1.686, 6.338], [2.759, 5.348, 6.765], [5.724, 2.92, 5.592], [7.302, 9.977, 17.018], [5.746, 9.474, 12.467], [5.964, 0.109, 16.301], [1.229, 7.082, 11.917], [4.645, 9.56, 10.177], [7.448, 3.324, 9.113], [0.723, 2.923, 11.878], [1.737, 1.59, 8.184], [4.072, 7.49, 11.922], [8.158, 5.497, 5.977], [0.932, 2.723, 5.864], [3.029, 6.828, 6.184], [9.137, 5.182, 9.885], [-0.033, 8.019, 11.816], [9.995, 9.21, 8.868], [9.911, 8.378, 10.273], [6.217, 0.153, 13.473], [6.322, 9.556, 6.381], [4.019, 7.942, 6.799], [8.679, 4.283, 8.655], [5.46, 5.67, 10.091], [10.04, 3.302, 12.923], [1.177, 5.092, 6.664], [6.14, 9.698, 7.999], [0.122, 8.522, 5.819], [1.546, 1.514, 12.493], [4.744, 5.787, 8.661], [5.435, 4.437, 6.046], [9.903, 0.354, 8.917], [3.402, 4.493, 15.34], [5.652, 0.36, 5.721], [0.051, 3.935, 6.442], [7.136, 5.039, 11.873], [9.838, 3.474, 7.837], [5.422, 3.05, 10.51], [8.956, 8.503, 7.855], [1.566, 0.16, 10.315], [1.634, -0.046, 11.91], [6.244, 2.24, 9.276], [4.578, 7.365, 8.236], [5.369, 8.294, 5.968], [9.338, 4.465, 5.488], [4.382, 9.034, 11.705], [8.583, 6.984, 5.577], [2.973, 9.179, 6.709], [0.257, 2.414, 10.39], [1.333, 9.26, 6.666], [5.412, 1.902, 7.883], [3.113, 9.955, 12.296], [9.041, 8.372, 6.233], [6.214, 7.27, 17.128], [1.845, 1.586, 6.564], [9.164, 7.189, 12.362], [5.596, 4.886, 7.608], [5.728, 4.527, 11.265], [6.173, 9.75, 9.606], [3.397, 1.702, 6.155], [0.414, 9.51, 12.437], [3.217, 5.222, 8.348], [0.969, 8.95, 8.222], [6.674, 5.241, 5.348], [6.145, 7.01, 22.854], [6.017, 9.736, 14.925], [10.102, 5.272, 23.227], [3.786, 7.127, 17.602], [5.248, 7.192, 19.03], [9.284, 5.29, 19.628], [2.043, 8.768, 23.274], [4.848, 8.759, 23.224], [2.362, 3.512, 21.45], [10.143, 3.524, 21.264], [8.734, 8.736, 19.69], [2.753, 3.384, 14.336], [2.044, 5.262, 23.268], [7.618, 0.014, 21.463], [6.144, 0.011, 22.85], [7.29, 8.764, 23.28], [9.612, 3.432, 18.922], [10.149, 0.015, 21.267], [5.007, 4.6, 15.614], [10.094, 1.775, 23.218], [2.368, 0.013, 21.459], [3.537, 5.198, 19.695], [4.899, 7.005, 21.265], [7.621, 7.018, 21.469], [0.516, 0.364, 19.273], [5.125, 1.35, 13.379], [9.572, 8.656, 15.368], [4.891, 3.51, 21.258], [2.038, 1.767, 23.269], [7.652, 3.469, 18.077], [4.66, 0.104, 19.15], [9.024, 7.157, 17.297], [7.668, 8.035, 16.03], [10.151, 7.029, 21.274], [7.474, 6.636, 14.73], [7.615, 3.519, 21.457], [3.482, 5.262, 21.741], [7.285, 1.764, 23.269], [8.733, 5.268, 21.753], [0.894, 3.516, 22.847], [0.145, 7.056, 16.027], [4.897, 0.006, 21.262], [4.947, 3.41, 17.891], [4.847, 5.255, 23.219], [2.257, 8.359, 18.014], [6.259, 1.656, 15.999], [9.942, 7.186, 19.166], [0.641, 3.6, 15.466], [4.843, 1.763, 23.216], [0.83, 8.729, 19.427], [7.728, 0.631, 13.446], [0.9, 7.018, 22.857], [0.895, 0.016, 22.852], [3.62, 8.811, 19.58], [3.484, 8.763, 21.746], [7.29, 5.261, 23.278], [8.728, 1.768, 21.744], [0.896, 2.366, 19.032], [10.1, 8.776, 23.238], [3.478, 1.764, 21.739], [6.314, 1.281, 19.226], [0.962, 6.706, 17.874], [6.15, 9.084, 19.257], [6.59, 3.494, 16.341], [3.553, 1.71, 19.663], [6.14, 3.512, 22.846], [7.783, -0.116, 18.962], [8.737, 8.768, 21.758], [2.369, 7.015, 21.462], [6.052, 3.614, 19.43], [9.67, 0.03, 17.871], [1.559, 8.461, 16.068], [2.838, 3.538, 18.693], [-0.016, 1.742, 15.208], [7.975, 3.649, 14.898], [3.162, 6.005, 14.744], [10.264, 3.904, 17.136], [3.673, 2.535, 12.587], [8.94, 1.596, 19.677], [2.826, 5.954, 12.551], [4.741, 6.672, 15.96], [8.838, 2.037, 14.006], [4.554, 4.498, 12.364], [1.952, 3.953, 11.811], [0.026, 5.441, 14.791], [1.816, -0.074, 17.782], [8.563, 5.295, 13.577], [0.304, -0.198, 16.09], [2.386, 4.138, 16.593], [4.631, -0.113, 17.155], [7.991, 6.794, 10.604]]}, "run_times": ["melt and quench of 2 cells with the learned potential PET-MAD, 64 runs (163 atoms): 2,110 to 5,695 s each on 4 vCPUs (AMD EPYC, Intel Xeon).", "r²SCAN relaxation in VASP, 128 runs (163 atoms): 940 to 15,876 s each on 16 vCPUs (AMD EPYC, Intel Xeon).", "HSE06 single point in VASP, 4 runs (163 atoms): 1,570 to 2,206 s each on 16 vCPUs (AMD EPYC)."]}